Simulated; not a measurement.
{"formula": "Na2MoCl6", "space_group": "R-3", "property": "one free layer's structure and bands, and the energy to peel it off the crystal", "method": {"name": "r²SCAN+U+rVV10 (U = 2.7 eV on Mo), with HSE06 for the gap that is marked so", "program": "dft", "known_error": "Layers with moments or a Hubbard U are all but untested against measurement, and in our tests of r²SCAN+rVV10 on others its exfoliation energies lay within the wide scatter of measurements for three crystals and 35% under the one measurement for a fourth, the gaps of 11 monolayers were on average a fifth narrower than tunnelling spectra give on a substrate (which itself narrows them), and the ionisation energies of three dichalcogenides were within 0.15 eV of the usual values on a substrate, so that with the narrow gaps their affinities came out 0.4 to 0.6 eV too large, while wide-gap BN's ionisation energy was 1.5 eV too small. Those tests were all without HSE06."}, "notes": ["The layer's gap and levels depend on the Hubbard U, and on the program: in our tests on three such layers, two programs' gaps differed by 0.03 to 0.5 eV.", "The layer's values leave out spin–orbit coupling.", "The free layer keeps the order of spins that it has within the crystal, and no other was tried.", "The shortest contact between the crystal's layers is Cl–Cl.", "The layer was relaxed with about 14 Å of vacuum between its images, keeping its symmetry, and wasn't tested for distortions or unstable vibrations. Its cell is converged to about 0.3% by its stress, with any steps made between relaxations in fixed cells.", "The space group and the ground state are the bulk crystal's, as are the sizes of the errors in the later notes, though their warnings about the method hold for the layer too.", "The remaining notes are on the crystal's structure and ground state.", "r²SCAN+U+rVV10 can choose the wrong magnetic order, or give one to a crystal that really has none."], "caution": "Some of these results are doubtful; see the notes after them.", "structure": {"free_layer": {"layer_group_in_its_standard_setting": "p-31m", "cell": {"a": 6.726, "b": 6.726, "gamma": 120.0}, "columns": ["element", "x", "y", "height_Å", "moment_within_its_sphere_μB"], "atoms": [["Na", 0.3333, 0.6667, -0.004, 0.0], ["Na", 0.6667, 0.3333, 0.004, 0.0], ["Mo", 0.0, 0.0, 0.0, 1.46], ["Cl", 0.2922, 0.2917, -1.391, 0.0], ["Cl", 0.7083, 0.0004, -1.391, 0.0], ["Cl", 0.9996, 0.7078, -1.391, 0.0], ["Cl", 0.0004, 0.2922, 1.391, 0.0], ["Cl", 0.2917, 0.9996, 1.391, 0.0], ["Cl", 0.7078, 0.7083, 1.391, 0.0]], "relaxed_in": "r²SCAN+U+rVV10 (U = 2.7 eV on Mo)"}, "bulk_crystal": {"cell": {"a": 6.714, "c": 16.857}, "sites": [["Na", "6c", 0, 0, 0.3169], ["Mo", "3a", 0, 0, 0], ["Cl", "18f", 0.0282, 0.3061, 0.0821]], "relaxed_in": "r²SCAN+U+rVV10 (U = 2.7 eV on Mo)", "starting_structure": "a calculated one, made by putting other elements into a structure from the Materials Project or the Crystallography Open Database and relaxing it with the learned potential PET-OMat"}}, "values": {"exfoliation_energy_meV_per_Å2": 10.8, "exfoliation_energy_meV_per_atom": 47, "layer_band_gap_eV": 1.3, "layer_gap_is_direct": false, "layer_least_direct_gap_within_one_spin_eV": 1.45, "layer_valence_top_at": "M", "layer_conduction_bottom_at": "Γ", "layer_band_gap_hse06_eV": 1.55, "layer_ionisation_energy_eV": 7.65, "layer_electron_affinity_eV": 6.36, "layer_magnetic_order": "ferromagnetic", "layer_net_moment_μB_per_formula_unit": 2.0, "layer_thickness_between_outermost_nuclei_Å": 2.78, "layer_strain_when_freed_percent": 0.2, "layer_spacing_in_the_crystal_Å": 5.62, "shortest_contact_between_layers_Å": 3.64}, "ground_state": {"method": "r²SCAN+U+rVV10", "program": "dft", "energy_above_hull_meV_per_atom": 20, "magnetic_order": "ferromagnetic"}, "notes_on_the_results": {"notes": ["Where the edges lie is less sure than the gap, since other valleys may come close.", "In HSE06, by the DFT code, at the same positions and without spin–orbit coupling, the layer's gap is 1.55 eV. The crystal's gap in HSE06 is 1.41 eV.", "Its electrons with a Hubbard U keep the orbitals that they fill in the crystal.", "The remaining notes are on the crystal's structure and ground state.", "The crystal lies 20 meV per atom above another structure of this formula, one from Alexandria in space group P2_1/c.", "The gap in r²SCAN+U+rVV10 may be too narrow, but a U on Mo or W can also open a gap in a crystal that is really a metal."]}, "run_times": {"this_property": ["r²SCAN+U+rVV10 single point, 8 runs (9 atoms, spin-polarised): from 12 s (80 k-points) to 51 s (16 k-points, cell with vacuum) on 4 vCPUs, summing to 2.8 min.", "r²SCAN+U+rVV10 single point, 3 runs (9 atoms, 80 k-points, spin-polarised): 6 to 11 s each on 16 vCPUs (AMD EPYC), summing to 24 s.", "r²SCAN+U+rVV10 relaxation in a fixed cell, 3 runs (9 atoms, 16 k-points, spin-polarised, cell with vacuum): from 16 s (5 steps) to 23 s (4 steps) on 16 vCPUs, summing to 60 s.", "r²SCAN+U+rVV10 single point with band energies, 2 runs (9 atoms, 16 k-points, spin-polarised, cell with vacuum): 15 s (bands at 16 k-points) and 17 s (bands at 17 k-points) on 16 vCPUs (AMD EPYC).", "HSE06 single point with band energies, 4 runs (9 atoms, spin-polarised): from 15 s to 58 s (both of those: 9 k-points, bands at 1 k-point, cell with vacuum) on 16 vCPUs, summing to 1.9 min.", "PBEsol+U single point, 4 runs (9 atoms, spin-polarised): from 4 s (9 k-points, cell with vacuum) to 8 s (16 k-points) on 4 vCPUs, summing to 23 s.", "PBEsol+U search for the lowest filling of the orbitals, 2 runs (9 atoms, spin-polarised, light settings): 18 s (9 k-points, cell with vacuum) and 30 s (16 k-points) on 4 vCPUs (AMD EPYC).", "Together these used 78 vCPU-minutes."]}}